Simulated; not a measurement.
{"formula": "Y2AuZn", "space_group": "P4/mmm", "property": "optical response and colour of a metal", "method": {"name": "r²SCAN", "program": "dft", "known_error": "In our tests on 21 metals, its reflectance near 633 nm missed the measured one by 4 percentage points in the median, but by 19 to 28 in copper, TiN and AuAl₂, and in an earlier test by 38 in VN."}, "notes": ["The spectrum is that of independent particles, without local fields or spin–orbit coupling. The free electrons' damping isn't calculated, but taken as 0.1 eV. The transitions between bands are smeared by 0.1 eV, and their lifetimes, which would smooth peaks and dips, are left out.", "A reflectance is a flat surface's at normal incidence, and the colour is that of its mirror reflection in daylight. They and ε are means over polarisations. The film is free-standing and has that mean ε, and the sunlight is AM1.5G. The sphere is far smaller than the wavelength, and a value for a range is a mean over photon energy.", "r²SCAN puts the filled d bands of Au too high, so any transitions from them begin too low, in a true metal by some tenths of an eV.", "The lowest plasmon is taken as the first energy at which ε₁ rises through zero with an ε₂ under 2, or under 5 if that zero is sharp. The strongest peak of energy loss can lie far higher. Over 8 eV ε₁ often grazes zero, so the plasmon can be many eV wide, and another zero could have counted. Its energy hasn't been tested against measurement."], "structure": {"cell": {"a": 3.594, "c": 7.053}, "sites": [["Y", "2g", 0, 0, 0.2507], ["Au", "1c", 0.5, 0.5, 0], ["Zn", "1d", 0.5, 0.5, 0.5]], "relaxed_in": "r²SCAN", "starting_structure": "a calculated one from the Open Quantum Materials Database"}, "values": {"unscreened_plasma_energy_of_free_electrons_eV": 3.89, "least_unscreened_plasma_energy_over_polarisations_eV": 3.01, "polarisation_of_plasmon_and_onset": "across c", "lowest_plasmon_eV": 12.31, "interband_onset_eV": null, "reflectance_percent": {"450 nm": 42, "550 nm": 45, "633 nm": 51, "650 nm": 53}, "permittivity_at_633_nm": {"ε1": -3.2, "ε2": 12}, "interband_ε2": {"0.5 eV": 54, "0.75 eV": 56, "1 eV": 39, "1.25 eV": 22, "1.5 eV": 18, "2 eV": 11, "3 eV": 9.6, "5 eV": 5.3}, "plasmonic_quality_−ε1/ε2_at_633_nm": 0.27, "colour_CIELAB": {"L*": 73, "a*": 3, "b*": 4, "C*": 5}, "sunlight_absorbed_by_an_opaque_piece_percent": 43, "daylight_through_a_10_nm_film_percent": 37, "width_of_hyperbolic_range_eV": 0.0, "absorption_of_a_small_sphere_in_water_um2_per_um3": {"400 to 700 nm": 22, "700 to 1350 nm": 6.5}, "mean_interband_ε2_from_800_to_2500_nm": 38}, "ground_state": {"method": "r²SCAN", "program": "dft", "energy_above_hull_meV_per_atom": 16, "magnetic_order": "none"}, "notes_on_the_results": {"notes": ["The free electrons' plasma energy is 3.89 eV (4.3 across c and 3.0 along c). The plasmon is given for light polarised across c, where the crystal conducts best. That polarisation's ε₁ first rises through zero at 2.33 eV, but with an ε₂ of 11 that is too damped to count as a plasmon. The lowest zero that is sharp, or has little loss, is the plasmon at 12.31 eV.", "Up to 8 eV, the mean ε₂ of the transitions between bands has local peaks of 62 at 0.6 eV and 6.3 at 6.6 eV. For light polarised across c, the ε₂ of the transitions between bands is already over 1 at 0.3 eV, the lowest energy that is looked at, so no onset is given. A clear window, in which it stays under 1 just above the plasmon, is looked for only where the plasmon lies under 5 eV.", "The absorption of a small sphere of it in water has no strong, clear peak between 0.5 and 5 eV, but rises to 80 μm² per μm³ by 5 eV. The sphere's plasmon needs ε₁ near −3.5 and a small ε₂.", "From 2.33 eV to 2.99 eV, ε₁ is negative for one polarisation and positive for another, and that is the widest of several such stretches. But to count as hyperbolic it has to be larger in size than ε₂ in both, and no such range is 0.05 eV wide. Within that stretch it comes nearest at 2.75 eV, where ε is 0.41 + 10i across c and −0.44 + 10i along c."]}, "run_times": {"this_property": ["r²SCAN single point with independent-particle optics (4 atoms, 648 k-points, 324-point k-mesh for the optics, 65 bands, k·p interpolation between the k-points): 32 s on 4 vCPUs (AMD EPYC)."]}}